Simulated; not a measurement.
{"title": "The residual resistivity of CoSi (B20) with a long-range order of 0.90", "composition, at.%": {"Co": 50.0, "Si": 50.0}, "the perfect crystal": "CoSi (B20), P2_13 (198)", "series": ["The residual resistivity of CoSi (B20) as it loses its order", "The residual resistivity of silicides with a long-range order of about 0.9"], "method": "The Kubo–Greenwood formula, summed by our own script on the levels and velocities of plane-wave PAW DFT in VASP 6.6.1, in PBEsol, r²SCAN and LDA, all on structures that PBEsol relaxed at 400 eV on 2×2×2 k-points. Each method has one self-consistent run on each cell, on 8 other inequivalent k-points, at 400 eV, with a Gaussian smearing of 0.1 eV and the PBE PAW datasets Si and Co. The moments are collinear and began parallel, but were free to turn over, and no other magnetic order was tried. Each spin's resistivity is fitted alone, and the two are combined in parallel, as if no spin flipped. PBEsol comes first, since r²SCAN tends to overestimate metals' moments. Since weak moments are easily lost, each run's charge first settled without spin, and moments of 0.8 μB on each Co then had 20 steps of plain mixing, before Pulay's. The last relaxations began in the same way. The perfect crystal was run without spin. A periodic cell conducts perfectly by itself, so each one's conductivity, as a mean over directions, was summed with an added scattering rate η of 0.1 to 0.5 eV (a Lorentzian's half width), and fitted to 1/(ρ + aη) + cη. The result is the cells' mean ρ, and the extrapolation is our own. The atoms are at rest, so it leaves out phonons, as well as grain boundaries, surfaces, spin–orbit coupling and localisation beyond the cell.", "structures found by": "Three supercells of different shapes each had 96 Co and 96 Si sites. In each, 5 random atoms of each element swapped places. The long-range order is 1 less the shares of each element's sites that hold the other, so that 0 is random. Each cell was shaken and relaxed on the learned potential PET-MAD, and PBEsol then relaxed its atoms and its cell. PBEsol relaxed it again with spin, both from there and from the unrelaxed sites, and the lower end was kept. The disorder is frozen in, and wasn't annealed. We didn't calculate whether the crystal would hold so much, or would hold it in this form, so a real film may instead have other defects, clusters or a second phase.", "our tests": "We compared about 680 of our results with about 3 defects for each 100 sites, in PBEsol, with the dilute limit by another method and program, which they needn't match exactly. In hosts with ample carriers, about 530 defects with no spin gave a median of 0.99 times that limit, with four fifths between 0.78 and 1.22 times, and all between 0.3 and 2.5. Another 70 weak scatterers, whose limit is under 5 µΩ·cm, gave 0.8 to 2.3 times, and 34 that were run with spin 0.2 to 1.9. In semimetals and other hosts with few carriers, 46 gave 0.1 to 3.3 times. That leaves out the cases that we call unresolved and ten whose guests lay in another place, and no larger amount was compared. The functionals share these errors, so their spread is no bound on them.", "lab check": "This method narrowly passed its lab check on crystals. r²SCAN (or PBEsol, for three with moments) was off by a factor of 1.32 on average, where our limit for passing is 1.35, against the measured residual resistivities of 21 crystals with 2 to 26% of vacancies or solutes. It gave 0.6 to 1.3 times the measured value, but 3.5 times for one nitride whose perfect crystal is unstable. It put in the right order all ten pairs that differ only in amount, and whose measured values differ by over 20%. None had interstitials or exchanged atoms, and none was of NiAl, TiN, Ru, Mo, Rh or Ir.", "doubts": ["Its moments began parallel, and its electrons' spins never flip. Unaligned moments or spin–orbit coupling could raise the value. r²SCAN tends to overestimate metals' moments.", "Some of these results are doubtful; see the notes after them."], "results": {"PBEsol": {"the residual resistivity, in µΩ·cm": 343, "the same from each cell alone, µΩ·cm": [329, 343, 356], "the same from η of 0.2 to 0.6 eV, µΩ·cm": 344, "the same for each spin alone, along the starting moments and against them, as a mean over the cells with spin, µΩ·cm": [740, 650], "the same for the perfect crystal, which should give zero, µΩ·cm": 312.2, "states at the Fermi level, per eV and atom": 0.37, "the perfect crystal's states there": 0.16, "energy over the perfect crystal, eV per atom": 0.122, "mean and largest size of an atom's moment, μB": [0.05, 1.53], "each cell's net moment and the sum of its atoms' moments' sizes, μB": [[9.1, 9.9], [9.3, 10.0], [10.3, 10.9]]}, "r²SCAN": {"the residual resistivity, in µΩ·cm": 372, "the same from each cell alone, µΩ·cm": [340, 352, 423], "the same from η of 0.2 to 0.6 eV, µΩ·cm": 376, "the same for each spin alone, along the starting moments and against them, as a mean over the cells with spin, µΩ·cm": [700, 800], "the same for the perfect crystal, which should give zero, µΩ·cm": 372.5, "states at the Fermi level, per eV and atom": 0.28, "the perfect crystal's states there": 0.15, "energy over the perfect crystal, eV per atom": 0.118, "mean and largest size of an atom's moment, μB": [0.09, 1.89], "each cell's net moment and the sum of its atoms' moments' sizes, μB": [[12.2, 16.2], [12.4, 16.2], [14.3, 18.0]]}, "LDA": {"the residual resistivity, in µΩ·cm": 331, "the same from each cell alone, µΩ·cm": [322, 333, 339], "the same from η of 0.2 to 0.6 eV, µΩ·cm": 333, "the same for each spin alone, along the starting moments and against them, as a mean over the cells with spin, µΩ·cm": [720, 620], "the same for the perfect crystal, which should give zero, µΩ·cm": 290.7, "states at the Fermi level, per eV and atom": 0.4, "the perfect crystal's states there": 0.17, "energy over the perfect crystal, eV per atom": 0.126, "mean and largest size of an atom's moment, μB": [0.04, 1.4], "each cell's net moment and the sum of its atoms' moments' sizes, μB": [[7.0, 7.4], [8.0, 8.3], [8.6, 8.8]]}}, "the methods' range, as % of their mean": 12, "each element's rough share of the states at the Fermi level within the atoms' spheres, in PBEsol, %": {"Co": 95, "Si": 5}, "the relaxed cells, in PBEsol": {"density, g/cm³": 6.74, "the perfect crystal's density, g/cm³": 6.85, "swelling over the perfect crystal with as many sites, % by volume (unsure by 0.5 points or more)": 1.6, "the largest principal strain of any cell against the perfect crystal, at equal volumes, % (unsure by up to 2 points)": 0.6, "rms move of the atoms from their sites, Å": 0.14, "shortest and typical distance from an atom of the first element to the nearest of the second, Å": {"Co–Co": [2.33, 2.62], "Co–Si": [2.17, 2.28], "Si–Si": [2.34, 2.6]}}, "the first cell": {"vectors, Å": [[0.033, -8.797, -8.801], [-0.018, -8.815, 8.818], [-13.239, 0.011, 0.039]], "atoms, Å": [["Si", -5.13, -9.47, 3.71], ["Si", -7.99, -11.77, 2.94], ["Si", -7.18, -10.39, 0.73], ["Si", -5.08, -5.09, -0.65], ["Si", -5.91, -8.09, -2.85], ["Si", -8.1, -7.3, -1.49], ["Si", -7.3, -5.92, -3.67], ["Si", -5.15, -5.1, 3.73], ["Si", -5.91, -8.13, 1.53], ["Si", -8.2, -7.37, 2.83], ["Si", -7.31, -5.95, 0.71], ["Si", -5.32, -13.86, -0.47], ["Si", -5.97, -8.11, 5.92], ["Si", -8.07, -16.03, -1.38], ["Si", -7.33, -5.93, 5.1], ["Si", -5.12, -9.42, 7.99], ["Si", -5.92, -3.73, -2.85], ["Si", -8.11, -2.9, -1.48], ["Si", -7.34, -10.32, 5.13], ["Si", -5.08, -10.26, -7.24], ["Si", -5.09, -9.43, -4.93], ["Si", -5.95, -3.84, 1.55], ["Si", -8.12, -2.89, 2.89], ["Si", -7.48, -1.51, 0.64], ["Si", -5.07, -9.48, -0.68], ["Si", -5.91, -12.5, -2.87], ["Si", -8.1, -11.65, -1.45], ["Si", -7.28, -10.31, -3.7], ["Si", -5.15, -13.85, 3.68], ["Si", -6.08, -7.81, -7.32], ["Si", -8.11, -7.27, -5.91], ["Si", -0.71, -9.4, 3.62], ["Si", -1.6, -12.47, 1.6], ["Si", -3.86, -11.77, 2.85], ["Si", -2.9, -10.31, 0.7], ["Si", -0.66, -5.12, -0.69], ["Si", -1.47, -8.12, -2.87], ["Si", -3.7, -7.3, -1.49], ["Si", -2.91, -5.93, -3.7], ["Si", -0.69, -5.04, 3.59], ["Si", -1.53, -8.1, 1.51], ["Si", -3.72, -7.3, 2.91], ["Si", -2.89, -5.92, 0.7], ["Si", -0.68, -14.67, -2.81], ["Si", -0.54, -13.9, -0.48], ["Si", -1.63, -8.12, 5.95], ["Si", -3.71, -16.06, -1.46], ["Si", -3.11, -5.92, 5.06], ["Si", -0.66, -10.44, 5.94], ["Si", -0.68, -0.66, -0.6], ["Si", -1.57, -3.89, -2.9], ["Si", -3.72, -2.91, -1.5], ["Si", -3.1, -10.34, 5.02], ["Si", -0.65, -9.45, -5.11], ["Si", -1.5, -3.73, 1.48], ["Si", -3.67, -2.93, 2.94], ["Si", -2.77, -1.55, 0.64], ["Si", -0.63, -9.5, -0.64], ["Si", -1.66, -12.35, -2.85], ["Si", -3.72, -11.72, -1.48], ["Si", -2.86, -10.29, -3.72], ["Si", -0.67, -5.07, -5.06], ["Si", -1.53, -8.09, -7.26], ["Si", -3.7, -7.31, -5.86], ["Si", -2.85, -14.72, 0.7], ["Si", -9.63, -10.57, 1.57], ["Si", -9.51, -9.44, 3.73], ["Si", -10.58, -12.79, 1.39], ["Si", -12.53, -11.6, 2.95], ["Si", -9.49, -5.09, -0.66], ["Si", -10.29, -8.06, -2.86], ["Si", -12.53, -7.26, -1.46], ["Si", -11.71, -5.89, -3.68], ["Si", -9.51, -5.12, 3.74], ["Si", -12.44, -7.33, 2.88], ["Si", -11.65, -6.0, 0.77], ["Si", -9.5, -13.97, -0.58], ["Si", -10.31, -8.15, 5.99], ["Si", -12.44, -16.06, -1.31], ["Si", -11.61, -6.09, 5.07], ["Si", -9.55, -9.49, 8.13], ["Si", -10.31, -3.7, -2.86], ["Si", -12.45, -2.96, -1.41], ["Si", -11.57, -10.34, 5.11], ["Si", -9.48, -9.46, -5.08], ["Si", -10.33, -3.75, 1.56], ["Si", -12.5, -2.83, 2.77], ["Si", -11.71, -1.5, 0.71], ["Si", -12.5, -12.44, -3.69], ["Si", -9.62, -9.4, -0.65], ["Si", -10.11, -12.53, -2.77], ["Si", -12.5, -11.55, -1.17], ["Si", -11.61, -10.11, -3.71], ["Si", -9.52, -5.07, -5.05], ["Si", -10.39, -7.99, -7.3], ["Si", -12.48, -7.19, -5.97], ["Co", -8.37, -12.39, 0.76], ["Co", -7.27, -9.48, 2.86], ["Co", -5.02, -10.31, 1.56], ["Co", -5.97, -11.61, 3.89], ["Co", -6.02, -12.6, 1.54], ["Co", -8.14, -8.17, -3.77], ["Co", -7.23, -5.03, -1.51], ["Co", -5.04, -5.95, -2.81], ["Co", -5.94, -7.24, -0.63], ["Co", -8.06, -8.22, 0.62], ["Co", -7.29, -5.09, 2.87], ["Co", -5.04, -5.97, 1.58], ["Co", -6.0, -7.25, 3.77], ["Co", -8.17, -8.17, 5.08], ["Co", -7.29, -13.77, -1.62], ["Co", -5.08, -14.73, -2.77], ["Co", -5.88, -16.09, -0.7], ["Co", -8.17, -3.75, -3.69], ["Co", -7.3, -9.47, 7.28], ["Co", -5.09, -10.4, 6.0], ["Co", -5.93, -2.75, -0.47], ["Co", -8.17, -3.77, 0.68], ["Co", -7.08, -9.45, -6.05], ["Co", -5.9, -11.6, -5.12], ["Co", -8.12, -12.54, -3.79], ["Co", -7.23, -9.44, -1.55], ["Co", -5.02, -10.35, -2.83], ["Co", -5.92, -11.62, -0.7], ["Co", -8.22, -8.2, -8.12], ["Co", -7.35, -13.92, 3.02], ["Co", -4.89, -14.81, 1.64], ["Co", -5.94, -7.23, -5.01], ["Co", -7.25, -14.62, 0.75], ["Co", -3.71, -12.59, 0.61], ["Co", -2.87, -9.43, 2.87], ["Co", -0.74, -10.34, 1.59], ["Co", -1.59, -11.56, 3.93], ["Co", -3.72, -8.14, -3.69], ["Co", -2.87, -5.06, -1.49], ["Co", -0.63, -5.97, -2.85], ["Co", -1.55, -7.24, -0.64], ["Co", -3.75, -8.15, 0.66], ["Co", -2.85, -5.06, 2.86], ["Co", -0.63, -5.98, 1.56], ["Co", -1.53, -7.13, 3.92], ["Co", -3.81, -8.15, 5.08], ["Co", -2.65, -13.9, -1.59], ["Co", -1.51, -16.04, -0.68], ["Co", -3.78, -3.78, -3.74], ["Co", -2.81, -9.52, 7.21], ["Co", -1.48, -2.84, -0.78], ["Co", -3.77, -3.68, 0.7], ["Co", -2.92, -9.5, -5.97], ["Co", -0.64, -10.35, -7.24], ["Co", -1.41, -11.64, -5.03], ["Co", -3.78, -12.54, -3.74], ["Co", -2.78, -9.45, -1.56], ["Co", -0.49, -10.45, -2.87], ["Co", -1.55, -11.64, -0.62], ["Co", -3.82, -8.31, -8.12], ["Co", -2.83, -13.83, 2.92], ["Co", -0.74, -14.75, 1.64], ["Co", -1.56, -7.26, -5.03], ["Co", -12.75, -12.48, 0.88], ["Co", -11.75, -9.48, 3.05], ["Co", -10.28, -11.63, 3.71], ["Co", -11.69, -10.3, 0.76], ["Co", -12.6, -8.09, -3.76], ["Co", -11.64, -5.05, -1.54], ["Co", -9.44, -5.94, -2.8], ["Co", -10.35, -7.21, -0.67], ["Co", -12.63, -8.1, 0.69], ["Co", -11.7, -5.03, 2.97], ["Co", -9.46, -5.94, 1.57], ["Co", -10.34, -7.3, 3.8], ["Co", -10.25, -8.4, 1.53], ["Co", -12.7, -8.2, 5.19], ["Co", -11.82, -13.75, -1.85], ["Co", -9.47, -5.98, 6.0], ["Co", -10.29, -16.14, -0.67], ["Co", -12.64, -12.45, 5.15], ["Co", -11.79, -9.51, 7.24], ["Co", -9.46, -10.38, 6.01], ["Co", -10.35, -2.84, -0.58], ["Co", -12.56, -3.81, 0.69], ["Co", -11.64, -9.4, -5.94], ["Co", -9.48, -10.38, -7.15], ["Co", -10.47, -11.66, -4.91], ["Co", -11.69, -9.36, -1.59], ["Co", -9.43, -10.31, -2.84], ["Co", -10.29, -11.67, -0.68], ["Co", -12.61, -8.21, -8.08], ["Co", -11.74, -13.8, 3.02], ["Co", -9.45, -14.77, 1.67], ["Co", -10.38, -7.23, -5.0], ["Co", -11.74, -14.67, 0.61]]}, "notes_on_the_results": {"doubts": ["The perfect crystal should give zero, but gives 310 µΩ·cm in PBEsol, 370 µΩ·cm in r²SCAN and 290 µΩ·cm in LDA, as the fit can take low transitions between a crystal's own bands for scattering. So the method may not resolve this value, which could be much too high.", "The perfect crystal has few or slow carriers, which so few k-points sample poorly, so with few or weak defects the value may be off severalfold."]}, "run_times": ["relaxations with the learned potential PET-MAD, and not DFT, 4 runs (192 atoms): 34 to 81 s each on 4 vCPUs (AMD EPYC).", "PBEsol test for moments, in VASP, 4 runs (192 atoms): 1,492 to 2,286 s each on 32 vCPUs (AMD EPYC).", "PBEsol relaxation, in VASP, 16 runs (192 atoms): 1,229 to 12,312 s each on 32 vCPUs (AMD EPYC, Intel Xeon).", "r²SCAN single point with optical matrix elements, in VASP, 6 runs (192 atoms): 1,811 to 14,517 s each on 32 vCPUs (AMD EPYC, Intel Xeon).", "PBEsol single point with optical matrix elements, in VASP, 6 runs (192 atoms): 1,399 to 4,872 s each on 32 vCPUs (AMD EPYC, Intel Xeon).", "LDA single point with optical matrix elements, in VASP, 6 runs (192 atoms): 865 to 5,999 s each on 32 vCPUs (AMD EPYC, Intel Xeon)."]}